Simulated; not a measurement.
{"formula": "Sc2Co5ZnB2", "space_group": "P4/mbm", "property": "plasma frequency and Fermi velocity", "method": {"name": "r²SCAN", "program": "The DFT code and BoltzTraP2 26.3.1", "known_error": "In our tests on 28 metals, its plasma frequencies missed the measured ones by 13% in the median and were mostly too high, most of all in the magnets Fe and FeSn, at 1.7 and 2.6 times the measured."}, "notes": ["BoltzTraP2 interpolated the bands from 175 irreducible k-points. The sums over the Fermi surface are at 300 K, without spin–orbit coupling, averaged over magnetic domains. The plasma frequency is Drude's, unscreened. All electrons are taken to have one mean free path λ, which isn't calculated. Correlations that make electrons heavier are left out.", "These are the figures of the magnetic order that is given, and can change much with that order.", "The remaining notes are on the crystal's structure and ground state.", "r²SCAN puts the magnetic metals Cr, Fe and Co too low in energy beside many of their compounds, so one that has been made can seem unstable, most of all where that element is among its competing phases.", "r²SCAN can give a metal moments that are too large, or that the real one lacks, and can choose the wrong order."], "caution": "The crystal's structure or ground state is in some doubt; see the notes after the results.", "values": {"plasma_frequency_eV": 2.17, "rms_fermi_velocity_1e5_m_per_s": 2.56, "resistivity_times_mean_free_path_1e-16_ohm_m2": 27.9, "lowest_plasma_frequency_eV": 1.82, "highest_plasma_frequency_eV": 2.74, "resistivity_times_mean_free_path_along_best_axis_1e-16_ohm_m2": 17.7, "resistivity_times_mean_free_path_along_worst_axis_1e-16_ohm_m2": 39.1, "spin_polarisation_of_current_percent": 4}, "structure": {"cell": {"a": 8.714, "c": 2.928}, "sites": [["Sc", "4g", 0.1758, 0.6758, 0], ["Co", "2c", 0, 0.5, 0.5], ["Co", "8j", 0.0692, 0.2223, 0.5], ["Zn", "2a", 0, 0, 0], ["B", "4g", 0.3782, 0.8782, 0]], "relaxed_in": "r²SCAN", "starting_structure": "a calculated one from the Alexandria database"}, "ground_state": {"method": "r²SCAN", "program": "dft", "energy_above_hull_meV_per_atom": 1, "magnetic_order": "ferrimagnetic", "kind_of_order_is_decided_in_this_method": false}, "notes_on_the_results": {"notes": ["The plasma frequency is 1.82 eV in the ab plane and 2.74 along c, with a root mean square of 2.17.", "The resistivity times λ is 39.1 × 10⁻¹⁶ Ω m² in the ab plane and 17.7 along c, with a harmonic mean of 27.9.", "The mean plasma frequency is 1.57 eV for the majority spin and 1.50 eV for the minority spin, which add in squares. In these sums the two spins have 0.14 and 0.17 states per eV and atom, with root-mean-square velocities of 2.77 and 2.37 × 10⁵ m/s. With one relaxation time, the current's spin polarisation is 4%, in favour of the majority spin.", "The remaining notes are on the crystal's structure and ground state.", "The magnetic order is undecided, since the lowest states are too close to rank with confidence."]}, "run_times": {"this_property": ["r²SCAN single point with band energies, 3 runs (20 atoms, 384 k-points, spin-polarised): from 40 s (bands at 175 k-points) to 91 s (bands at 320 k-points) on 16 vCPUs, summing to 2.9 min.", "BoltzTraP2, band interpolation and Boltzmann transport, 2 runs (20 atoms): 7 s (18 bands, 74 irreducible k-points) and 8 s (20 bands, 175 irreducible k-points) on 4 vCPUs (AMD EPYC).", "Together these used 48 vCPU-minutes."]}}